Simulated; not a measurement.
{"formula": "ScZr5", "space_group": "Cmmm", "property": "orbital make-up of the electronic states", "method": {"name": "r²SCAN, with Löwdin's projections of the states", "program": "our DFT code", "known_error": "In our tests on 61 crystals, our DFT code and VASP agreed within 0.05 eV on a centre and 1 point on a share nine times in ten, but another choice of orbitals often changes a share by 10 to 60% of itself, and typically moves a centre by 0.1 eV, or by 0.3 for an early metal's d and 0.7 for a metal's p."}, "notes": ["Our DFT code projects the states on free atoms' orbitals, made orthogonal by Löwdin's method, and our own script averages over energy, so counts and shares are approximate.", "A shell's centre is the mean energy of the middle 80% of its filled states, over all its element's atoms, and its marks are the means around their 10% and 90% points. Its count includes its share of the bonds, so a formally empty shell has one too.", "Energies are from the Fermi level, and states are counted down to −17 eV. A shell may have gaps between its marks, so its centre is a mean and needn't be a level. Weight in a distant band can pull a mark far out, and the centre too.", "Densities of states are of both spins, and are converged to about 5%, except beside narrow peaks and in dips. Those at the Fermi level are averaged over about 0.1 eV, so beside a steep edge they take in its tail.", "The rest of the states lies in shells that aren't named, such as most elements' outer s, or in no orbital, as between the atoms. Most metals' empty p shells aren't projected on, so their neighbours' counts and shares take in part of that weight.", "The d shell of Sc is wide enough to take in part of the neighbours' states, so its weight in the filled states and at the Fermi level can be too high."], "structure": {"cell": {"a": 4.531, "b": 13.693, "c": 4.525}, "sites": [["Sc", "2a", 0, 0, 0], ["Zr", "2c", 0.5, 0, 0.5], ["Zr", "4i", 0, 0.332, 0], ["Zr", "4j", 0, 0.167, 0.5]], "relaxed_in": "r²SCAN", "starting_structure": "a calculated one from the Alexandria database"}, "values": {"filled_shells": {"Sc 3d": {"electrons_per_atom": 1.7, "centre_eV": -1.2, "lower_mark_eV": -2.5, "upper_mark_eV": -0.2}, "Zr 4d": {"electrons_per_atom": 3.1, "centre_eV": -1.34, "lower_mark_eV": -2.6, "upper_mark_eV": -0.3}}, "states_at_the_fermi_level_per_eV_per_atom": 1.49, "mean_states_per_eV_per_atom_in_ranges_from_the_fermi_level": {"−1.5 to 0 eV": 1.21, "−0.3 to 0 eV": 1.39, "0 to 0.3 eV": 1.43, "0 to 1.5 eV": 1.35}, "shares_at_the_fermi_level_percent": {"Zr 4d": 74, "Sc 3d": 11, "the rest": 15}, "states_at_the_fermi_level_per_eV_per_atom_of_its_element": {"Sc 3d": 1.0, "Zr 4d": 1.32}}, "ground_state": {"method": "r²SCAN", "program": "our DFT code", "energy_above_hull_meV_per_atom": 84, "magnetic_order": "none"}, "notes_on_the_results": {"notes": ["Within 1.5 eV of the Fermi level the density of states, per eV and atom and averaged over about 0.1 eV, is highest (1.53) at +0.40 eV. Within 1.5 eV of the Fermi level it is lowest (1.01) at −1.25 eV.", "The remaining notes are on the crystal's structure and ground state.", "Another structure of this formula, one built by analogy with a form of ScHf₅, in space group P-62m, lies 71 meV per atom below the crystal."]}, "run_times": {"this_property": ["Our DFT code, r²SCAN single point with density of states (6 atoms, 8×8×8 k-mesh, 15×15×15 k-mesh for the density of states): 51 s on 16 vCPUs (Intel Xeon)."]}}